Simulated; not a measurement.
{"formula": "CaFeOSe", "space_group": "Cmc2_1", "property": "spontaneous polarisation and its reversal", "method": {"name": "r²SCAN, by the Berry phase along a path from a relaxed non-polar structure, at 0 K", "program": "The DFT code, with our own scripts for that structure, the path, the branch and the barrier", "known_error": "In our tests on 22 ferroelectric phases, the polarisation at 0 K was typically 28% from the one measured at finite temperature and usually too high, by half or more in all five with barriers under 5 meV per atom. At worst it was 6.6 times the measured one in SrBi₂Ta₂O₉ and 3.5 times in Sn₂P₂S₆, or 1.9 and 2.3 times other published values, which we took up only after seeing those misses. No measurement tests the barrier or the field."}, "notes": ["The polarisation is the change from the reference, a non-polar structure halfway to the reversed crystal, on the one branch that the Berry phase follows over 6 points of a path from there to the crystal, which are interpolated and not relaxed. It is the charge that this route carries, and one that moves other atoms, or turns whole molecules, can give another size or the opposite sign.", "The reference was relaxed with its symmetry held, and is given with its own axes, origin and order of sites.", "The reference is the top of the path. Another route could be easier.", "The ideal field comes from the path's steepest slope of the energy against the polarisation, with the whole crystal turning over at once. Real crystals switch at far lower fields, by moving the walls between domains, if they don't break down first.", "The search went on to far references, which take a large shear, or a shift of over 1.2 Å for some atom or 0.56 Å as a root mean square.", "The remaining notes are on the crystal's structure and ground state.", "r²SCAN can choose the wrong magnetic order, or give one to a crystal that really has none.", "r²SCAN puts the magnetic metals Cr, Fe and Co too low in energy beside many of their compounds, so this crystal's energy above the hull may be too high."], "caution": "The crystal's structure or ground state is in some doubt; see the notes after the results.", "values": {"spontaneous_polarisation_μC_per_cm2": 18.3, "switching_barrier_upper_bound_meV_per_atom": 35.6, "polar_well_depth_upper_bound_meV_per_atom": 35.6, "ideal_switching_field_upper_bound_MV_per_cm": 28.2, "its_components_along_the_axes_μC_per_cm2": {"c": -18.3}, "quanta_between_branches_μC_per_cm2": {"c": 62.8}, "shifts_along_the_polarisation_Å": {"Ca": -0.27, "Fe": 0.38, "O": 0.0, "Se": -0.25}, "reference_band_gap_eV": 1.35, "reference_energy_above_the_crystal_meV_per_atom": 35.6, "reference_structure": {"space_group": "Cmcm", "cell": {"a": 3.967, "b": 12.423, "c": 5.845}, "sites": [["Ca", "4c", 0, 0.3149, 0.25], ["Fe", "4a", 0, 0, 0], ["O", "4c", 0, 0.9041, 0.25], ["Se", "4c", 0, 0.6257, 0.25]]}}, "structure": {"cell": {"a": 3.907, "b": 13.053, "c": 5.897}, "sites": [["Ca", "4a", 0, 0.168, 0], ["Fe", "4a", 0, 0.4571, 0.1395], ["O", "4a", 0, 0.4253, 0.4539], ["Se", "4a", 0, 0.1532, 0.4969]], "relaxed_in": "r²SCAN", "starting_structure": "a calculated one from the Open Quantum Materials Database"}, "ground_state": {"method": "r²SCAN", "program": "dft", "energy_above_hull_meV_per_atom": 45, "magnetic_order": "antiferromagnetic"}, "notes_on_the_results": {"notes": ["The shifts of the crystal's sites run from the reference to the crystal, and are measured from the mean of the O atoms. The largest shift in any direction is 0.68 Å, of Fe.", "The path has a gap at every point that was calculated.", "Another reference, in space group Cmcm, lies 147 meV per atom above the crystal. It gives no polarisation, since the electrons' state and its Berry phase couldn't be followed smoothly to it.", "A far one, in space group P2/m, lies 246 meV per atom above the crystal. It gives no polarisation, since a point on the way to it came out with no gap, or one under 0.15 eV, which in a magnet may be a failing of the calculation.", "A far one, in space group P4/mmm, lies 671 meV per atom above the crystal. It gives no polarisation, since it came out with no gap, or one under 0.15 eV, which in a magnet may be a failing of the calculation.", "The remaining notes are on the crystal's structure and ground state.", "Without a U, the gap in r²SCAN of a compound with moments on an open d shell can be several times too narrow."]}, "run_times": {"this_property": ["r²SCAN relaxation, 7 runs (8 atoms, spin-polarised): from 12 s (144 k-points, 4 steps) to 44 s (60 k-points, 14 steps) on 16 vCPUs (AMD EPYC), summing to 2.4 min.", "r²SCAN relaxation (8 atoms, 72 k-points, spin-polarised, 7 steps): 31 s on 4 vCPUs (AMD EPYC).", "r²SCAN single point, 2 runs (8 atoms, spin-polarised): 9 s (320 k-points) and 15 s (256 k-points) on 16 vCPUs (AMD EPYC).", "r²SCAN single point (8 atoms, 240 k-points, spin-polarised): 35 s on 4 vCPUs (AMD EPYC).", "r²SCAN single point with band energies, 6 runs (8 atoms, spin-polarised): from 10 s (320 k-points, bands at 21 k-points) to 29 s (240 k-points, bands at 154 k-points) on 16 vCPUs (AMD EPYC), summing to 89 s.", "r²SCAN single point with band energies, 2 runs (8 atoms, 240 k-points, spin-polarised): 34 s (bands at 10 k-points) and 36 s (bands at 19 k-points) on 4 vCPUs (AMD EPYC).", "r²SCAN single point with Berry-phase polarisation, 8 runs (8 atoms, 245 k-points, spin-polarised): 68 s to 2.2 min each on 4 vCPUs (AMD EPYC), summing to 14 min.", "r²SCAN single point with Berry-phase polarisation, 15 runs (8 atoms, 245 k-points, spin-polarised): 36 s to 4.8 min each on 16 vCPUs (AMD EPYC), summing to 18 min.", "The learned potential PET-OMat, screening of polarisation-switching paths (8 atoms, 2 paths): 12 s on 4 vCPUs (AMD EPYC).", "r²SCAN single point with Berry-phase polarisation, stopped by an error, 2 runs (8 atoms, 245 k-points, spin-polarised): 75 s to 2.2 min each on 16 vCPUs (AMD EPYC).", "Together these used 7.9 vCPU-hours."]}}